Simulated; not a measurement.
{"formula": "K2IrF6", "space_group": "P-3m1", "property": "refractive index and optical absorption", "method": {"name": "r²SCAN by independent particles, moved to HSE06's gap, without excitons, local fields, phonons or spin–orbit coupling", "program": "dft", "known_error": "We have no test on magnets, and in our tests on 54 other crystals with direct gaps over 1.2 eV, it missed the refractive index measured below the gap by 3% on average."}, "notes": ["Spin–orbit coupling, which is left out, may change the gap and this spectrum.", "The onsets share the error of HSE06's gap. In our one test on a magnet of a 4d or 5d metal HSE06's gap was about 2 eV wider than the measured one, and in 44 magnetic insulators of 3d metals it missed by 0.7 eV on average.", "The remaining notes are on the crystal's structure and ground state.", "With spin–orbit coupling a gap in r²SCAN is usually too narrow, so it needn't be nearer the real one than the gap without.", "The magnetic orders were compared without spin–orbit coupling, which is strong on Ir, and can change which is lowest.", "r²SCAN can choose the wrong magnetic order, or give one to a crystal that really has none."], "caution": "Some of these results are doubtful; see the notes after them.", "structure": {"cell": {"a": 5.766, "c": 4.583}, "sites": [["K", "2d", "1/3", "2/3", 0.2863], ["Ir", "1a", 0, 0, 0], ["F", "6i", 0.1637, 0.8363, 0.7693]], "relaxed_in": "r²SCAN", "starting_structure": "a measured one from the Crystallography Open Database"}, "values": {"refractive_index_at_long_wavelengths": 1.59, "electronic_permittivity": 2.53, "refractive_index_at_589_nm": 1.64, "refractive_index_at_589_nm_by_polarisation": {"across c": 1.68, "along c": 1.58}, "birefringence_at_long_wavelengths": 0.047, "birefringence_at_589_nm": 0.132, "abbe_number": null, "onset_of_direct_absorption_at_1_per_μm_eV": 2.21, "onset_above_band_gap_eV": 0.07, "onset_of_direct_absorption_at_10_per_μm_eV": 5.54, "direct_absorption_at_589_nm_per_μm": 0, "efficiency_of_an_ideal_solar_cell_0.5_μm_thick_by_direct_absorption_percent": 6.7}, "ground_state": {"method": "r²SCAN", "program": "dft", "energy_above_hull_meV_per_atom": 0, "magnetic_order": "antiferromagnetic"}, "notes_on_the_results": {"notes": ["Every transition is moved up by 1.59 eV, which makes the least direct gap 2.16 eV, as in HSE06. That is also its band gap, to within 0.02 eV.", "The transition across r²SCAN's least direct gap is forbidden or nearly so: its Kane energy 2|p|²/m is under 0.01 eV. No transition at that point up to 3.0 eV higher has a mean Kane energy of 1 eV.", "Some polarisation reaches 1 per μm at 2.20 eV, but from 2.66 to 3.29 eV none does, and only at 3.32 eV do they all. By axis, it is first reached at 2.20 eV across c and 3.29 eV along c. In between, the strongest absorption falls back to 0.00 per μm, at 2.79 eV.", "Up to 9 eV, the mean ε₂, smoothed, has peaks of 0.21 at 3.4 eV, 1.8 at 5.8 eV and 0.19 at 7.1 eV.", "The mean index rises by 0.0329 from 656 to 486 nm, for an Abbe number of 19.6, which doesn't count, since the crystal absorbs at or near those wavelengths.", "Sunlight (AM1.5G) offers 11.7 mA/cm² above the band gap of 2.14 eV, of which a film 500 nm thick on a mirror, with no reflection at its front, absorbs 4.0. With only the radiative loss of a perfect absorber with that gap, a film's efficiency would be 6.7%. That is as uncertain as the absorption near the edge.", "The shift exceeds the gap that it corrects, so the strength of the absorption near the edge is uncertain. Where that absorption is strong, the index is uncertain too, even at long wavelengths. In a magnet one shift for all transitions is crude, and those within an ion's own shell, which colour many such crystals, are missing. If p, d or f levels of Ir form a band edge, spin–orbit coupling mixes them, which can brighten a weak or forbidden transition, though not one that parity forbids, and can shrink the spread between polarisations.", "The order of its spins splits polarisations that the given structure makes alike, so the spread of the onsets is unsure, and the birefringence may owe something to that order.", "A weaker band lies below the main absorption, and the onset at 1 per μm may be either's.", "The remaining notes are on the crystal's structure and ground state.", "Learned potentials relaxed some other structures of this formula and put them higher, and DFT didn't calculate them, so one may still be lower.", "Without a U, the gap in r²SCAN of a compound with moments on an open d shell can be several times too narrow.", "Spin–orbit coupling takes the ground state's largest spin moment from 0.52 to 0.26 μB."]}, "run_times": {"this_property": ["HSE06 single point with band energies (18 atoms, 36 k-points, bands at 3 k-points, spin-polarised): 40 s on 16 vCPUs (AMD EPYC).", "r²SCAN single point with independent-particle optics, 2 runs (18 atoms, 192 k-points, spin-polarised): 29 s (1 k-point for the optics, 34 empty bands) and 19 min (66 empty bands) on 16 vCPUs (AMD EPYC).", "Together these used 5.2 vCPU-hours."]}}